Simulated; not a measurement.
{"formula": "NaH", "space_group": "Fm-3m", "property": "surface energy and band edges", "of": {"face": "(1 1 0)", "termination": "half a plane of NaH, with NaH at 1.70 Å beneath it as cut"}, "method": {"name": "r²SCAN on a slab, with HSE06 for the band edges that are marked so", "program": "dft", "known_error": "In our tests on ten faces, ionisation energies were on average 0.4 eV off in HSE06 and 0.8 in r²SCAN, and up to 1.1 and 1.7 too low (MgO), and seven faces' affinities 0.3 and 0.4 eV off on average, and up to 0.9 and 1.2; the surface energy is untested."}, "notes": ["The band edges are the crystal's own, and leave out the face's states in the gap.", "The cut leaves half of one plane on each side, and a face that ends in a whole plane can have very different values.", "The cut breaks 24.6 Na–H (2.40 Å) bonds per nm², for the two new faces together.", "The slab is bare and stoichiometric. A learned potential (PET-OMat) chose its cut and starting positions, from which r²SCAN relaxed it, with its middle held. A reconstruction may have been missed.", "The remaining notes are on the crystal's structure and ground state.", "The gap in r²SCAN is typically 20 to 30% too narrow, by our tests."], "caution": "The crystal's structure or ground state is in some doubt; see the notes after the results.", "values": {"surface_energy_J_per_m2": 0.41, "ionisation_energy_eV": 4.62, "electron_affinity_eV": 0.22, "ionisation_energy_hse06_eV": 5.02, "electron_affinity_hse06_eV": 0.17, "filled_surface_states_above_valence_top_eV": 0.13, "tensile_surface_stress_averaged_over_directions_N_per_m": 0.2, "outer_atoms_move_out_from_slab_middle_A": {"H": -0.09, "Na": -0.16}}, "structure": {"cell": {"a": 4.796}, "sites": [["Na", "4a", 0, 0, 0], ["H", "4b", 0.5, 0.5, 0.5]], "relaxed_in": "r²SCAN", "starting_structure": "a measured one from the Crystallography Open Database", "slab": {"atoms": 48, "thickness_A": 20.3, "surface_cell": {"a": 4.8, "b": 6.78, "gamma": 90.0}}}, "ground_state": {"method": "r²SCAN", "program": "dft", "energy_above_hull_meV_per_atom": 0, "magnetic_order": "none"}, "notes_on_the_results": {"notes": ["Another cut of this face gives 0.53 J/m².", "The remaining notes are on the crystal's structure and ground state.", "Its volume ends 5% smaller than in the measured structure from which it began, which is beyond the usual error."]}, "run_times": {"this_property": ["The learned potential PET-OMat, first guess at the structure, which DFT may not use (2 atoms): 7 s on 4 vCPUs (AMD EPYC).", "The learned potential PET-OMat, screening and relaxations of candidate slabs, 3 runs (at most 128 atoms): from 24 s (1 face) to 37 s (7 faces) on 16 vCPUs (AMD EPYC), summing to 92 s.", "r²SCAN relaxation in a fixed cell, 3 runs (cell with vacuum): from 7 s (14 atoms, 25 k-points, 4 steps) to 13 s (20 atoms, 25 k-points, 2 steps) on 4 vCPUs (Intel Xeon), summing to 31 s.", "r²SCAN relaxation in a fixed cell, 7 runs (cell with vacuum): from 7 s (24 atoms, 20 k-points, 2 steps) to 37 s (60 atoms, 8 k-points, 4 steps) on 16 vCPUs (Intel Xeon), summing to 2.1 min.", "r²SCAN single point, 13 runs: from 4 s (2 atoms, 396 k-points) to 41 s (24 atoms, 30 k-points, cell with vacuum) on 4 vCPUs (Intel Xeon), summing to 2.9 min.", "r²SCAN single point, 7 runs (cell with vacuum): from 9 s (48 atoms, 15 k-points) to 44 s (80 atoms, 10 k-points) on 16 vCPUs, summing to 2.0 min.", "r²SCAN single point with band energies, 5 runs (cell with vacuum): from 6 s (20 atoms, 36 k-points, bands at 28 k-points) to 56 s (80 atoms, 10 k-points, bands at 18 k-points) on 16 vCPUs (Intel Xeon), summing to 2.1 min.", "r²SCAN single point with band energies (2 atoms, 6×6×6 k-mesh, bands at 1 k-point): 7 s on 4 vCPUs (Intel Xeon).", "HSE06 single point with band energies (2 atoms, 6×6×6 k-mesh, bands at 1 k-point): 5 s on 16 vCPUs (AMD EPYC).", "HSE06 single point, 5 runs (cell with vacuum): from 9 s (14 atoms, 16 k-points) to 2.0 min (60 atoms, 6 k-points) on 16 vCPUs (Intel Xeon), summing to 3.4 min.", "Together these used 3.2 vCPU-hours.", "These runs were for 5 cuts of its faces together."]}}